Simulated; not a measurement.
{"formula": "TaZnAl", "space_group": "Imma", "property": "relaxed structure and formation energy", "method": {"name": "r²SCAN", "program": "dft", "known_error": "On alloys and other crystals with few anions or none in our tests, it missed measured formation enthalpies by 0.05 eV per atom and volumes by 1.5% on average. Its competing phases and elements may have used any of our builds. Put on one zero, their energies agreed within 0.13 meV per atom in nine of ten, but about one magnetic run in fifty ended in another state."}, "notes": ["A learned potential took the relaxation's first steps, and DFT finished it. No distortion of lower symmetry was looked for, except any that an order of spins or orbitals brings, so the crystal may be unstable against one.", "The values with spin–orbit coupling rest on a further run, with no atom moved. All the others leave it out.", "The hull is built from a list of measured and predicted phases of these elements, in the same method. Most of those were relaxed by a learned potential and then loosely by DFT, which in a few left the potential's cell as it was.", "In our tests the cohesive energies of 22 transition metals missed by 0.4 eV per atom on average, and a compound carries its elements' errors in proportion.", "The states at the Fermi level are averaged over about 0.1 eV.", "The formation energy is relative to bcc Ta, hcp Zn and fcc Al."], "values": {"formation_energy_eV_per_atom": -0.329, "energy_above_hull_meV_per_atom": 10, "cohesive_energy_eV_per_atom": 4.67, "band_gap_eV": 0.0, "states_at_fermi_level_per_eV_per_atom": 0.1, "unenhanced_sommerfeld_coefficient_mJ_per_K2_per_mol_of_atoms": 0.22, "density_g_per_cm3": 10.13, "volume_Å3_per_atom": 14.93, "magnetic_order": "none", "formation_energy_with_spin_orbit_eV_per_atom": -0.334, "band_gap_with_spin_orbit_eV": 0.0, "states_at_fermi_level_with_spin_orbit_per_eV_per_atom": 0.08, "dimensions_of_bonding": 3, "is_polar": false, "nearest_neighbours_Å": {"Zn–Zn": 2.48, "Zn–Al": 2.51, "Ta–Al": 2.93}, "neighbours": {"Ta": "6 Al at 2.93 Å, 6 Zn (2 at 2.95 and 4 at 2.97 Å) and 4 Ta (2 at 3.02 and 2 at 3.13 Å)", "Zn": "2 Zn at 2.48 Å, 4 Al at 2.51 Å and 6 Ta (2 at 2.95 and 4 at 2.97 Å) [icosahedron]", "Al": "4 Zn at 2.51 Å, 2 Al at 2.55 Å and 6 Ta at 2.93 Å [icosahedron]"}, "lowest_mixture_of_other_formulas": [{"formula": "Ta2Zn3Al", "space_group": "P6_3/mmc", "share_of_atoms": 0.667, "formation_energy_eV_per_atom": -0.256, "structure_is_by_analogy": true}, {"formula": "TaAl3", "space_group": "I4/mmm", "share_of_atoms": 0.267, "formation_energy_eV_per_atom": -0.369, "structure_is_from": "the Materials Project"}, {"formula": "Ta2Al", "space_group": "P4_2/mnm", "share_of_atoms": 0.067, "formation_energy_eV_per_atom": -0.302, "structure_is_from": "the Materials Project"}], "energy_above_that_mixture_meV_per_atom": -40}, "structure": {"cell": {"a": 4.957, "b": 5.106, "c": 7.081}, "sites": [["Ta", "4e", 0, 0.25, 0.6282], ["Zn", "4c", 0.25, 0.25, 0.25], ["Al", "4a", 0, 0, 0]], "relaxed_in": "r²SCAN", "before_relaxation": {"source": "a calculated one from the Alexandria database", "space_group": "Imma", "cell": {"a": 4.996, "b": 5.145, "c": 7.136}, "sites": [["Ta", "4e", 0, 0.25, 0.6287], ["Zn", "4c", 0.25, 0.25, 0.25], ["Al", "4a", 0, 0, 0]]}}, "notes_on_the_results": {"notes": ["The crystal lies 10 meV per atom above another structure of this formula, one from our own calculations in space group Cmcm. That structure has a formation energy of −0.339 eV per atom and 14.9 Å³ per atom, and is listed with 12 atoms in its primitive cell. On its own mesh of k-points, that structure's gap is zero in r²SCAN.", "The relaxed crystal is itself among the listed phases, one from Alexandria.", "No lower state came from starting with parallel spins.", "It has no gap, as the valence and conduction bands overlap, by at least 0.37 eV.", "With spin–orbit coupling it has no gap, as the valence and conduction bands overlap by at least 0.23 eV. Without it there is none, as they overlap by at least 0.37 eV. The two overlaps come from different k-points, so a change in them needn't all be the coupling's."]}, "run_times": {"relaxation_and_ground_state": ["The learned potential PET-MAD, first guess at the structure, which DFT may not use (6 atoms): 29 s on 4 vCPUs (AMD EPYC).", "r²SCAN single point, 5 runs (6 atoms): from 7 s (5×5×5 k-mesh, spin-polarised) to 10 s (7×7×7 k-mesh, spin-polarised, light settings) on 4 vCPUs, summing to 42 s.", "r²SCAN relaxation (6 atoms, 432 k-points, 5 steps): 16 s on 4 vCPUs (Intel Xeon).", "r²SCAN single point with band energies, 2 runs (6 atoms, 8×8×8 k-mesh): 7 s (bands at 371 k-points) and 12 s (bands at 1,361 k-points) on 16 vCPUs (AMD EPYC).", "r²SCAN single point with band energies, 2 runs (6 atoms, 8×8×8 k-mesh): 6 s (bands at 15 k-points) and 11 s (bands at 31 k-points) on 4 vCPUs.", "r²SCAN single point with density of states (6 atoms, 192 k-points, 1,536-point k-mesh for the density of states): 7 s on 4 vCPUs (AMD EPYC).", "r²SCAN+SOC single point with density of states (6 atoms, 192 k-points, 1,536-point k-mesh for the density of states): 25 s on 16 vCPUs (AMD EPYC).", "r²SCAN+SOC single point with band energies (6 atoms, 192 k-points, bands at 13 k-points): 16 s on 4 vCPUs (Intel Xeon).", "Together these used 20 vCPU-minutes."]}}